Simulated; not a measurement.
{"formula": "MgHgSe2", "space_group": "P2_1/m", "property": "electric field gradients and quadrupole couplings", "method": {"name": "r²SCAN+rVV10", "program": "dft", "known_error": "These runs use's own PAW data, which differ from the ground state's."}, "notes": ["The gradients are for atoms at rest. Vzz is the tensor's principal value of largest size. A coupling is the size of eQVzz/h, for the isotope's tabulated quadrupole moment Q (Stone, IAEA, INDC(NDS)-0833, 2021). A site's number counts its element's sites in the structure's order.", "Spin–orbit coupling is left out, which can move the gradients at and beside Hg. In our tests it moved some heavy elements' by next to nothing, and Bi's in Bi₂Se₃ by over half.", "We haven't compared a gradient at Hg with measurement, so the known error doesn't cover it.", "The remaining notes are on the crystal's structure and ground state.", "Without spin–orbit coupling, a narrow gap in r²SCAN+rVV10 of a compound of Sb, Te, Hg or Tl can be too wide as well as too narrow."], "caution": "Some of these results are doubtful; see the notes after them.", "structure": {"cell": {"a": 4.024, "b": 6.781, "c": 7.113, "beta": 91.62}, "sites": [["Mg", "2a", 0, 0, 0], ["Hg", "2e", 0.3893, 0.25, 0.4735], ["Se", "2e", 0.5055, 0.25, 0.1281], ["Se", "2e", 0.9332, 0.25, 0.709]], "relaxed_in": "r²SCAN+rVV10", "starting_structure": "a calculated one from the Alexandria database"}, "values": {"sites": {"Mg": {"Vzz_1e21_V_per_m2": -0.9, "asymmetry": 0.46, "isotope": "25Mg", "quadrupole_coupling_size_MHz": 4.31, "highest_NQR_line_MHz": 1.24}, "Hg": {"Vzz_1e21_V_per_m2": 55.0, "asymmetry": 0.7, "Vzz_axis": "along b", "isotope": "201Hg", "quadrupole_coupling_size_MHz": 514, "highest_NQR_line_MHz": 278}, "Se1": {"Vzz_1e21_V_per_m2": 24.2, "asymmetry": 0.33}, "Se2": {"Vzz_1e21_V_per_m2": 17.8, "asymmetry": 0.94}}}, "ground_state": {"method": "r²SCAN+rVV10", "program": "dft", "energy_above_hull_meV_per_atom": 52, "magnetic_order": "none"}, "notes_on_the_results": {"notes": ["Where the asymmetry is near 1, Vzz's sign and axis say little.", "The remaining notes are on the crystal's structure and ground state.", "Another structure of this formula, one from Alexandria in space group Pmn2_1, lies 18 meV per atom below the crystal."]}, "run_times": {"this_property": ["r²SCAN+rVV10 single point with electric field gradients (8 atoms, 192 k-points): 31 s on 4 vCPUs (Intel Xeon)."]}}